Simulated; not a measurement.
{"formula": "MnCoSn4", "space_group": "I4/m", "property": "magnetic ground state among collinear orders", "method": {"name": "r²SCAN", "program": "dft", "known_error": "On metals of V to Ni other than oxides and halides in our tests, it told rightly whether a magnet has a net moment or is an antiferromagnet in 82 of 96, made strong magnets' net moments 14% too large on average, and gave moments to 13 of 22 that have no magnetic order. Its competing phases and elements may have used any of our builds. Put on one zero, their energies agreed within 0.13 meV per atom in nine of ten, but about one magnetic run in fifty ended in another state."}, "notes": ["The moments are spins alone, and a site's is that within a sphere whose radius is about 0.4 of its atom's shortest bond.", "A label such as Mn1 counts that element's sites, in the structure's order.", "The values with spin–orbit coupling rest on a further run, with no atom moved and the spins started along c. All the others leave it out.", "The polarisation is averaged over about 0.1 eV.", "Moments that are too large can reverse the polarisation's sign, as they do in iron.", "r²SCAN puts the magnetic metals Cr, Fe and Co too low in energy beside many of their compounds, so one that has been made can seem unstable, most of all where that element is among its competing phases. r²SCAN puts grey tin, the reference for Sn, about 0.1 eV per atom too far below white tin, the metal (against the real difference in Mehl et al., arXiv:2010.07168). So a metal's formation energy can be about 0.1 eV too high for each Sn atom, as our fit to measured intermetallics also finds, with a wide scatter. That changes its energy above the hull only where elemental Sn is a competing phase.", "In our tests r²SCAN made most magnetic metals' net moments too large, a few by over half. A weak moment can be several times too large, and even a large one may not be real."], "caution": "Some of these results are doubtful; see the notes after them.", "values": {"magnetic_order": "ferrimagnetic", "kind_of_order_is_decided_in_this_method": true, "net_moment_μB_per_formula_unit": 1.01, "magnetisation_T": 0.097, "site_moments_μB": {"Mn1": 3.88, "Mn2": -3.75, "Co": 1.06}, "spin_polarisation_at_fermi_level_percent": 74, "with_spin_orbit": {"sizes_of_spin_moments_μB": {"Mn": {"from": 3.74, "to": 3.88}, "Co": 1.05}, "net_spin_moment_μB_per_formula_unit": 1.02}, "without_it_on_the_same_k_points": {"sizes_of_spin_moments_μB": {"Mn": {"from": 3.74, "to": 3.88}, "Co": 1.05}, "net_spin_moment_μB_per_formula_unit": 1.02}, "list_of_orders": [{"order": "parallel spins (1.6 μB on Co)", "energy_meV_per_magnetic_atom": 0}, {"order": "the ground state's order (spins opposed in half of the Co–Mn pairs at 2.84 Å, all of the Mn–Mn pairs at 4.68 Å and none of the Co–Co pairs at 4.68 Å)", "energy_meV_per_magnetic_atom": 2.3}, {"order": "spins opposed in none of the Co–Mn pairs at 2.84 Å, 1/4 of the Mn–Mn pairs at 4.68 Å and 1/4 of the Co–Co pairs at 4.68 Å (1.5 μB on Co)", "energy_meV_per_magnetic_atom": 20}, {"order": "spins opposed in all of the Co–Mn pairs at 2.84 Å, all of the Mn–Mn pairs at 4.68 Å and all of the Co–Co pairs at 4.68 Å", "energy_meV_per_magnetic_atom": 47}]}, "structure": {"cell": {"a": 6.48, "c": 11.56}, "sites": [["Mn", "2a", 0, 0, 0], ["Mn", "2b", 0, 0, 0.5], ["Co", "4e", 0, 0, 0.2337], ["Sn", "16i", 0.1581, 0.333, 0.3644]], "relaxed_in": "r²SCAN", "starting_structure": "a calculated one from the Alexandria database"}, "ground_state": {"method": "r²SCAN", "program": "dft", "energy_above_hull_meV_per_atom": 136}, "notes_on_the_results": {"notes": ["By their coarse meshes of k-points, the list's energies can be several meV off.", "The crystal's relaxation began in space group I4/mcm with 12 atoms in the primitive cell, and didn't keep that symmetry.", "Another structure of this formula, one from the Materials Project in space group I422, lies 10 meV per atom below the crystal.", "Spins are parallel out to 2.70 Å, and opposed in all of the Co–Mn2 pairs at 3.08 Å.", "This is the lowest state found from 13 collinear starts. The list's distances and energies, per Mn or Co atom, are from rougher runs with fewer k-points, on the structure relaxed from parallel spins. With the two compared states relaxed and with the full k-points, this state lies 39 meV per Mn or Co atom below parallel spins. The list leaves out further states, from +29 up.", "This order ends lower than in the list, after a relaxation that strains the crystal by up to 2.1% and shifts atoms by up to 0.18 Å."]}}